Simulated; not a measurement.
{"formula": "Rb2NbCl5F", "space_group": "I4mm", "property": "altermagnetism and spin splitting", "method": {"name": "r²SCAN+rVV10", "program": "dft", "known_error": "Its classing of a given order agreed with a second analysis for all 137 antiferromagnets in our tests, so it is as sure as the calculated order and structure."}, "notes": ["In the calculated order, spins are opposed in half of the Nb–Nb pairs at 6.88 Å and in all at 7.22 Å. The real crystal's pattern can be another.", "The remaining notes are on the crystal's structure and ground state.", "Without a U, the gap in r²SCAN+rVV10 of a compound with moments on an open d shell can be several times too narrow.", "r²SCAN+rVV10 can choose the wrong magnetic order, or give one to a crystal that really has none."], "structure": {"cell": {"a": 7.217, "c": 9.234}, "sites": [["Rb", "4b", 0, 0.5, 0], ["Nb", "2a", 0, 0, 0.2509], ["Cl", "2a", 0, 0, 0.9931], ["Cl", "8c", 0.2401, 0.2401, 0.2498], ["F", "2a", 0, 0, 0.4561]], "relaxed_in": "r²SCAN+rVV10", "starting_structure": "a calculated one from the Alexandria database"}, "values": {"is_altermagnet": false, "largest_spin_moment_within_a_sphere_μB": 0.41}, "ground_state": {"method": "r²SCAN+rVV10", "program": "dft", "energy_above_hull_meV_per_atom": 7, "magnetic_order": "antiferromagnetic"}, "notes_on_the_results": {"notes": ["It isn't an altermagnet, since a translation takes one spin's atoms to the other's, which makes the two spins' bands the same at every k-point. None of the orders that were searched is one."]}}